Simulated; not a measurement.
{"formula": "CdNi2F6", "space_group": "P4_2/mnm", "property": "relaxed structure and formation energy", "method": {"name": "r²SCAN+U (U = 2.4 eV on Ni)", "program": "dft", "known_error": "On oxides and halides with a U in our tests, it missed measured formation enthalpies by 0.03 eV per atom and volumes by 1% on average. Its competing phases and elements may have used any of our builds. Put on one zero, their energies agreed within 0.13 meV per atom in nine of ten, but about one magnetic run in fifty ended in another state."}, "notes": ["A learned potential took the relaxation's first steps, and DFT finished it. No distortion of lower symmetry was looked for, except any that an order of spins or orbitals brings, so the crystal may be unstable against one.", "The hull is built from a list of measured and predicted phases of these elements, in the same method. Most of those were relaxed by a learned potential and then loosely by DFT, which in a few left the potential's cell as it was.", "The energies of the metals with a U, and of O₂, F₂ and Cl₂, each have a shift that is fitted to measured formation enthalpies.", "In our tests on fluorides of Cr and Co, the method favoured the metal's higher valence by about 0.2 eV per metal atom, which bears on the energy above the hull.", "A label such as F1 counts that element's sites, in the structure's order.", "The formation energy is relative to hcp Cd, Ni's fitted energy and F₂'s fitted energy.", "Our list of phases has no other structure of this formula, so none was compared.", "In our tests on five chlorides and bromides, the gap in r²SCAN with a U was up to 1.5 eV too narrow. We have tested no fluoride, whose gap may be several eV too narrow.", "r²SCAN+U can choose the wrong magnetic order, or give one to a crystal that really has none."], "structure": {"cell": {"a": 4.822, "c": 9.609}, "sites": [["Cd", "2a", 0, 0, 0], ["Ni", "4e", 0, 0, 0.3323], ["F", "4f", 0.3203, 0.3203, 0], ["F", "8j", 0.2947, 0.2947, 0.3195]], "relaxed_in": "r²SCAN+U (U = 2.4 eV on Ni)", "before_relaxation": {"source": "a calculated one from the Alexandria database", "space_group": "P4_2/mnm", "cell": {"a": 4.882, "c": 9.743}, "sites": [["Cd", "2a", 0, 0, 0], ["Ni", "4e", 0, 0, 0.3326], ["F", "4f", 0.3211, 0.3211, 0], ["F", "8j", 0.295, 0.295, 0.3196]]}}, "values": {"formation_energy_eV_per_atom": -2.344, "energy_above_hull_meV_per_atom": 31, "band_gap_eV": 4.27, "gap_is_direct": true, "least_direct_gap_eV": 4.27, "density_g_per_cm3": 5.11, "volume_Å3_per_atom": 12.41, "magnetic_order": "antiferromagnetic", "kind_of_order_is_decided_in_this_method": true, "net_moment_μB_per_formula_unit": 0.0, "dimensions_of_bonding": 3, "is_polar": false, "nearest_neighbours_Å": {"Ni–F": 2.01, "Cd–F": 2.18}, "neighbours": {"Cd": "6 F (2 at 2.18 and 4 at 2.23 Å) [CdF₆ octahedron, angles 78 to 102°]", "Ni": "6 F (2 at 2.01 and 4 at 2.02 Å) [NiF₆ octahedron, angles 74 to 99°]", "F1": "2 Ni at 2.02 Å and 1 Cd at 2.18 Å", "F2": "2 Ni at 2.01 and 2.02 Å (137° apart) and 1 Cd at 2.23 Å"}, "shortest_distances_of_other_pairs_Å": {"Cd–Ni": 3.19, "Ni–Ni": 3.22}, "lowest_mixture_of_other_formulas": [{"formula": "NiF2", "space_group": "P4_2/mnm", "share_of_atoms": 0.667, "formation_energy_eV_per_atom": -2.309, "structure_is_from": "the Materials Project"}, {"formula": "CdF2", "space_group": "Fm-3m", "share_of_atoms": 0.333, "formation_energy_eV_per_atom": -2.509, "structure_is_from": "the Materials Project"}], "energy_above_that_mixture_meV_per_atom": 31}, "notes_on_the_results": {"notes": ["Through its 6 F, Cd shares edges with 2 Ni, and corners with 8 Ni. Through its 6 F, Ni shares edges with 1 Cd and 1 Ni, and corners with 4 Cd and 4 Ni (Ni–F–Ni 137°).", "The relaxed crystal is itself among the listed phases, one from Alexandria.", "Occupations of the d shells' natural orbitals, out of 1 for each spin, with U = 2.4 eV on Ni: Ni, majority 1.00 × 5 and minority 1.00 × 3, 0.10 × 2.", "The band gap is direct, at Γ."]}, "run_times": {"relaxation_and_ground_state": ["The learned potential PET-OMat, first guess at the structure, which DFT may not use (18 atoms): 7 s on 4 vCPUs (AMD EPYC).", "r²SCAN+U single point, 11 runs: from 10 s (18 atoms, 75 k-points, light settings) to 58 s (36 atoms, 32 k-points, spin-polarised, light settings) on 4 vCPUs (Intel Xeon), summing to 5.6 min.", "r²SCAN+U single point, 8 runs (spin-polarised): from 12 s to 21 s (both of those: 36 atoms, 32 k-points, light settings) on 16 vCPUs, summing to 2.0 min.", "r²SCAN+U relaxation, 2 runs (18 atoms, 75 k-points, spin-polarised, 5 steps): 10 to 17 s each on 16 vCPUs (Intel Xeon).", "r²SCAN+U single point with band energies, 2 runs (18 atoms, 192 k-points, spin-polarised): 21 s (bands at 45 k-points) and 62 s (bands at 3 k-points) on 16 vCPUs (Intel Xeon).", "Together these used 85 vCPU-minutes."]}}